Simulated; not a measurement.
{"formula": "Ti4GeC2Sb", "space_group": "P-6m2", "property": "optical response and colour of a metal", "method": {"name": "r²SCAN", "program": "dft", "known_error": "In our tests on 21 metals, its reflectance near 633 nm missed the measured one by 4 percentage points in the median, but by 19 to 28 in copper, TiN and AuAl₂, and in an earlier test by 38 in VN."}, "notes": ["The spectrum is that of independent particles, without local fields or spin–orbit coupling. The free electrons' damping isn't calculated, but taken as 0.1 eV. The transitions between bands are smeared by 0.1 eV, and their lifetimes, which would smooth peaks and dips, are left out.", "A reflectance is a flat surface's at normal incidence, and the colour is that of its mirror reflection in daylight. They and ε are means over polarisations. The film is free-standing and has that mean ε, and the sunlight is AM1.5G. The sphere is far smaller than the wavelength, and a value for a range is a mean over photon energy. The dip is the lowest clear local minimum from 390 to 750 nm, and its place is only rough.", "The lowest plasmon is taken as the first energy at which ε₁ rises through zero with an ε₂ under 2, or under 5 if that zero is sharp. The strongest peak of energy loss can lie far higher. Over 8 eV ε₁ often grazes zero, so the plasmon can be many eV wide, and another zero could have counted. Its energy hasn't been tested against measurement."], "values": {"unscreened_plasma_energy_of_free_electrons_eV": 4.69, "least_unscreened_plasma_energy_over_polarisations_eV": 2.91, "polarisation_of_plasmon_and_onset": "across c", "lowest_plasmon_eV": 17.06, "interband_onset_eV": null, "reflectance_percent": {"450 nm": 41, "550 nm": 49, "633 nm": 48, "650 nm": 50}, "permittivity_at_633_nm": {"ε1": 1.6, "ε2": 16}, "dip_in_reflectance": {"wavelength_nm": 430, "reflectance_percent": 39}, "interband_ε2": {"0.5 eV": 52, "0.75 eV": 40, "1 eV": 38, "1.25 eV": 22, "1.5 eV": 18, "2 eV": 16, "3 eV": 12, "5 eV": 12}, "colour_CIELAB": {"L*": 75, "a*": -4, "b*": 7, "C*": 8}, "sunlight_absorbed_by_an_opaque_piece_percent": 44, "daylight_through_a_10_nm_film_percent": 27, "width_of_hyperbolic_range_eV": 0.0, "absorption_of_a_small_sphere_in_water_um2_per_um3": {"400 to 700 nm": 15, "700 to 1350 nm": 6.3}, "mean_interband_ε2_from_800_to_2500_nm": 33}, "structure": {"cell": {"a": 3.16, "c": 13.049}, "sites": [["Ti", "2g", 0, 0, 0.3289], ["Ti", "2h", "1/3", "2/3", 0.1569], ["Ge", "1a", 0, 0, 0], ["C", "2i", "2/3", "1/3", 0.2436], ["Sb", "1d", "1/3", "2/3", 0.5]], "relaxed_in": "r²SCAN", "starting_structure": "a calculated one from the Open Quantum Materials Database"}, "ground_state": {"method": "r²SCAN", "program": "dft", "energy_above_hull_meV_per_atom": 44, "magnetic_order": "none"}, "notes_on_the_results": {"notes": ["The free electrons' plasma energy is 4.69 eV (5.4 across c and 2.9 along c). The plasmon is given for light polarised across c, where the crystal conducts best. That polarisation's ε₁ first rises through zero at 1.92 eV, but with an ε₂ of 18 that is too damped to count as a plasmon. The lowest zero that is sharp, or has little loss, is the plasmon at 17.06 eV.", "Up to 8 eV, the mean ε₂ of the transitions between bands has a local peak of 18 at 3.4 eV. For light polarised across c, the ε₂ of the transitions between bands is already over 1 at 0.3 eV, the lowest energy that is looked at, so no onset is given. A clear window, in which it stays under 1 just above the plasmon, is looked for only where the plasmon lies under 5 eV.", "At 633 nm, depending on the polarisation, it reflects 51% across c and 43% along c, a contrast of 8 points.", "Between 0.5 and 5 eV, a small sphere of it in water absorbs with its most prominent peak at 2.69 eV, where its cross-section for each volume is 21 μm² per μm³ and ε is 2.8 + 9.0i for the polarisation that absorbs most. By 5 eV that cross-section has risen further, to 44. The sphere's plasmon needs ε₁ near −3.5 and a small ε₂.", "From 3.72 eV to 5.30 eV, ε₁ is negative for one polarisation and positive for another, and that is the widest of several such stretches. But to count as hyperbolic it has to be larger in size than ε₂ in both, and no such range is 0.05 eV wide. Within that stretch it comes nearest at 4.88 eV, where ε is −3.9 + 10i across c and 4.6 + 12i along c."]}, "run_times": {"this_property": ["r²SCAN single point with independent-particle optics (8 atoms, 784 k-points, 100 bands, k·p interpolation between the k-points): 51 s on 4 vCPUs (Intel Xeon)."]}}